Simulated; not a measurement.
{"formula": "LiPt2", "space_group": "Fd-3m", "property": "electric field gradients and quadrupole couplings", "method": {"name": "r²SCAN", "program": "dft", "known_error": "These runs use's own PAW data, which differ from the ground state's."}, "notes": ["The gradients are for atoms at rest. Vzz is the tensor's principal value of largest size.", "Spin–orbit coupling is left out, which can move the gradients at and beside Pt. In our tests it moved some heavy elements' by next to nothing, and Bi's in Bi₂Se₃ by over half.", "We haven't compared a gradient at Pt with measurement, so the known error doesn't cover it."], "structure": {"origin_choice": 2, "cell": {"a": 7.378}, "sites": [["Li", "8a", 0.125, 0.125, 0.125], ["Pt", "16d", 0.5, 0.5, 0.5]], "relaxed_in": "r²SCAN", "starting_structure": "a calculated one from the Materials Project"}, "values": {"sites": {"Li": {"Vzz_1e21_V_per_m2": 0.0}, "Pt": {"Vzz_1e21_V_per_m2": -17.4, "asymmetry": 0.0, "Vzz_axis": "along ⟨111⟩"}}}, "ground_state": {"method": "r²SCAN", "program": "dft", "energy_above_hull_meV_per_atom": 74, "magnetic_order": "none"}, "notes_on_the_results": {"notes": ["Among the atoms of Pt, Vzz lies along 4 different directions.", "By Löwdin's projections in the DFT code, Pt's d orbitals hold 9.04 electrons, and dxy + dx²−y² − (dxz + dyz)/2 − dz² is +0.31, with z along the axis of Vzz. These counts move charge from anions to cations, so they compare only between sites with like neighbours, and to about 0.03 electron. A positive imbalance makes Vzz more positive, but uneven p orbitals, which aren't counted, often outweigh it.", "The gradient at Pt is what is left of large parts that cancel."]}, "run_times": {"this_property": ["r²SCAN single point with electric field gradients (6 atoms, 16×16×16 k-mesh): 25 s on 4 vCPUs (Intel Xeon).", "r²SCAN single point with electric field gradients on a coarser k-mesh as a check (6 atoms, 12×12×12 k-mesh): 16 s on 4 vCPUs (Intel Xeon).", "r²SCAN single point (6 atoms, 1,024 k-points): 6 s on 4 vCPUs (AMD EPYC).", "Together these used 3.1 vCPU-minutes."]}}